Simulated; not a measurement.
{"formula": "BiTi8O7", "space_group": "Cmmm", "property": "dilute substitutional solute", "of": {"solute": "Te"}, "method": {"name": "r²SCAN supercell, relaxed in a fixed cell and corrected for its strain", "program": "dft", "known_error": "In pure non-magnetic metals, plain r²SCAN missed 22 measured heats of solution by 0.13 eV on average and up to 0.5, 32 changes of volume by 0.6 Å³ and up to 3.8, with transition metals' the worst, and 18 bindings with a vacancy by 0.07 eV and up to 0.2, and all three heats at saturation were 0.3 to 0.7 eV too high; no compound was checked; no magnet was checked in this functional."}, "notes": ["An element's sites are numbered in the order in which the structure lists them.", "The values leave out spin–orbit coupling.", "The remaining notes are on the crystal's structure and ground state.", "Without a U, r²SCAN can turn an insulating oxide or halide with moments into a metal."], "caution": "Some of these results are doubtful; see the notes after them.", "values": {"heat_of_solution_from_its_element_eV": null, "heat_of_solution_at_saturation_eV": null, "change_of_volume_Å3_per_solute_atom": null}, "structure": {"cell": {"a": 7.791, "b": 16.871, "c": 3.021}, "sites": [["Bi", "2a", 0, 0, 0], ["Ti", "4h", 0.328, 0, 0.5], ["Ti", "4j", 0, 0.2957, 0.5], ["Ti", "8p", 0.184, 0.1713, 0], ["O", "2b", 0.5, 0, 0], ["O", "4j", 0, 0.1778, 0.5], ["O", "8q", 0.1777, 0.3795, 0.5]], "relaxed_in": "r²SCAN", "starting_structure": "a calculated one from the Materials Project"}, "ground_state": {"method": "r²SCAN", "program": "dft", "energy_above_hull_meV_per_atom": 28, "magnetic_order": "ferromagnetic", "kind_of_order_is_decided_in_this_method": false}, "notes_on_the_results": {"notes": ["One atom of Te took the place of one of Bi or O or Ti in a ferromagnetic supercell of 64 atoms that repeats every 9.8 Å, and the atoms were relaxed in the fixed cell. Each of seven unlike sites was calculated.", "With the Te on Bi, a check fails. It changes the moments of atoms over 5.2 Å away by up to 0.5 μB, so the supercell has left the crystal's magnetic state. So the numbers below are only as calculated, and none counts as a value.", "Its heat of solution on Bi is −0.41 eV, counted from trigonal Te (space group P3_121), so dissolving it gives off heat. By these energies the host lies above a mixture of other phases, and so can't grow in equilibrium. The conditions that those would set stand in for its growth, with a chemical potential, counted from the element at 0 K, of −0.05 eV for Bi. The heat would be 2.54 eV on O1, 3.20 eV on Ti3, 3.34 eV on O3, 4.41 eV on Ti2, 5.33 eV on O2 and 5.40 eV on Ti1. At saturation the heat on Bi is 0.83 eV, with chemical potentials, counted from the elements at 0 K, of −1.24 eV for Te and −0.05 eV for Bi, in equilibrium with solid Ti₅Bi₄ from Alexandria and solid Ti₅Te₄ from the Materials Project. That heat depends on how stable solid Ti₅Bi₄ really is, for which only a predicted structure was used. The higher the heat at saturation, the less dissolves. The host lies 28 meV per atom above its competing phases of other formulas, and is taken as level with them for the chemical potentials, which is a convention: setting them by the host and some of those phases could move a heat by many times that much.", "With the Te on Bi, relaxing moves the nearest atoms: 8 Ti by 0.02 Å outwards; 2 Bi by 0.01 Å outwards; 4 O by under 0.01 Å. The Te stays on the site, and as nearest neighbours has 8 Ti at 2.98 to 3.26 Å, 2 Bi at 3.03 Å and 12 O at 3.36 to 3.56 Å. By the cell's stress and the host's bulk modulus, each atom of Te would hardly change the crystal's volume, by 0.0 Å³. The Te has next to no moment. It changes the crystal's net moment by −0.91 μB.", "On O1 the Te would change the volume by +21.1 Å³, ends 0.50 Å off the site, and has 4 Ti at 2.51 Å and 4 O at 2.73 Å. On Ti2 it would change the volume by +7.8 Å³, and has 3 O at 2.55 Å and 10 Ti at 2.85 to 3.01 Å.", "With the Te on Ti3 or O3, a check fails. It changes the moments of atoms over 5.0 Å away by up to 0.3 μB, so the supercell has left the crystal's magnetic state. With the Te on Ti1, a check fails. It changes the moments of atoms over 5.0 Å away by up to 0.4 μB, so the supercell has left the crystal's magnetic state. That bears only on a much dearer site's figure.", "No site between the atoms was calculated. Each cell was relaxed again after the Te had been pushed 0.3 Å off its place, so that no symmetry could hold it. That lowered the cell's energy by 0.15 eV for the lone Te on O1, and the results above are for that form. That relaxation also gained 0.05 eV for the lone Te on Bi and 0.07 eV for the lone Te on Ti2, but a later run or check failed there, so the results above leave that out. A lower form may still have been missed. Zero-point motion and the entropy of vibrations are left out.", "The remaining notes are on the crystal's structure and ground state.", "The magnetic order is undecided, since the lowest states are too close to rank with confidence. DFT often gives a metal weak moments that the real one lacks, so this one's may not be real."]}, "run_times": {"this_property": ["Choice of a supercell: 2 s on 16 vCPUs (AMD EPYC).", "r²SCAN single point (16 atoms, 768 k-points, spin-polarised): 1.9 min on 16 vCPUs (AMD EPYC).", "r²SCAN single point, 22 runs (spin-polarised): from 2.1 min (16 atoms, 768 k-points) to 19 min (64 atoms, 192 k-points) on 16 vCPUs (AMD EPYC), summing to 3.2 h.", "r²SCAN relaxation in a fixed cell, 25 runs (64 atoms, 3×3×3 k-mesh, spin-polarised): from 2.3 min (6 steps) to 17 min (15 steps) on 16 vCPUs, summing to 2.5 h.", "Together these used 91 vCPU-hours.", "Its runs, timed or not, include those on the perfect crystal, but not any shared ones behind its elements' energies and its competing phases."]}}